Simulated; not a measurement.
{"material": "MoB", "space_group": "I4_1/amd (141)", "method": "Plane-wave PAW DFT in our DFT code, on a perfect, fully ordered crystal, which may really be disordered, or stable only at another pressure or temperature. The main method, r²SCAN, relaxed it at 0 K within its space group, and searched its primitive cell for a lower electronic or magnetic state. Its Fermi surface is in r²SCAN, PBEsol, LAK (the meta-GGA of Lebeda, Aschebrock and Kümmel), HSE06 and r²SCAN with spin–orbit coupling, all from that structure and any moments, with no further search. Spin–orbit coupling is left out unless it's named. The interpolated bands were cut into sheets at a row of energies, for a thermal mean at 295 K, and Chambers's formula was summed over the electrons' semiclassical orbits on them, without magnetic breakdown. Except in any section on phonons, the scattering isn't calculated. Every state is assumed to have either the same mean free path λ or the same relaxation time, whose size then cancels from the weak-field Hall coefficient.", "definitions": "The Hall tensor R is that of E = (R B) × J, and is negative for electrons. Its mean is a third of its trace. The Hall density is 1/|eR|, from that mean, and counts the carriers only for a single round pocket. ρλ is the resistivity times an equal path, and its mean is that of the mean conductivity. The Hall mobility is the size of the mean R over the mean resistivity, so in an anisotropic metal it mixes directions. It's left out where the anisotropy is extreme, or puts it above the mobility for every choice of axes. The ballistic conductance is per area of the named plane. x lies along a, y in the plane of a and b, and z at right angles to both.", "tests": "Our tests, as shares of a Hall tensor's largest component (or of 0.5e-10 m³/C, if that is more), for assumed scattering: in the main method, finer meshes and sheets moved about 4,000 metals' tensors at 0 K by a median 0.3%, about one in 100 by over 10%, and the worst by 56%. Our own sum over the triangles stands in for the orbits where the usual sheets failed, where ρλ differs over tenfold between directions, or where the tensors at 0 and 295 K lie very far apart. In PBEsol, VASP with BoltzTraP2 repeated 131 cells of up to 8 atoms within a median 2.5% for equal paths and 5% for equal times, though a tenth were over about 20% off, and the worst 73%. The finer settings moved the mean transverse magnetoresistance at 100 T nm by a median 0.3% of itself and up to 20%, where it's over 0.001%. HSE06's k-mesh is twice as coarse as the others', and neither it nor the phonons' meshes were tested.", "lab_check": "Our Hall coefficients missed their lab check, which was fixed beforehand for equal paths. In 15 nonmagnetic compounds at room temperature, two of them silicides and none an aluminide, the main method's differed from the measured ones by a median 59%, with one sign wrong, and 5 of 14 elements' signs were wrong too. For equal times the compounds' differed by 57%, with no sign wrong. With the phonons' own scattering they differed by 39%, with no sign wrong, in the 14 that gave a value. Most of the measurements are of films or were read off figures, and three doubtful ones were left out. Other studies of three of our worst misses, which we looked for only afterwards, differ from those used by up to tenfold and lie nearer to ours, so these figures may overstate our errors up to twofold.", "series": ["The B–Mo system: Hall coefficients"], "doubts": ["Some of these results are doubtful; see the notes after them."], "with_the_phonons'_scattering": {"method": "The linearised Boltzmann equation was solved at 295 K, at each functional's own 0 K lattice and without spin–orbit coupling, with harmonic phonons and their couplings from density-functional perturbation theory. It leaves out thermal expansion, anharmonicity, defects and all other scattering. The mean free path is ρλ over the resistivity, averaged over three axes.", "by_method": {"r²SCAN": {"Hall_coefficient_1e-10_m3_C": {"field along a": -1.39, "field along c": -0.192, "mean": -0.992}, "resistivity_uohm_cm": {"along a": 12.0, "along c": 16.3, "mean": 13.1}, "mean_free_path_nm": 7.97, "Hall_mobility_cm2_V_s": 7.5, "cell_lengths_A": [3.116, 3.116, 16.959]}}, "the_resistivity's_lab_check": "This method missed its lab check. At room temperature the main method differed from the measured phonon-limited resistivities of 10 compounds by a factor of 1.6 on average (7 too low). Studies of one compound can differ by 70%. It differed from 16 less certain values, most of which include defects' resistance, by a factor of 1.9 on average (15 too low)."}, "Hall_coefficient_at_295_K_for_assumed_scattering_1e-10_m3_C": {"r²SCAN": {"equal_mean_free_paths": {"field along a": -1.34, "field along c": -0.761, "mean": -1.15}, "equal_relaxation_times": {"field along a": -1.19, "field along c": -0.309, "mean": -0.895}}, "PBEsol": {"equal_mean_free_paths": {"field along a": -1.57, "field along c": -0.829, "mean": -1.32}, "equal_relaxation_times": {"field along a": -1.23, "field along c": -0.373, "mean": -0.945}}, "LAK": {"equal_mean_free_paths": {"field along a": -1.15, "field along c": -0.677, "mean": -0.994}, "equal_relaxation_times": {"field along a": -1.14, "field along c": -0.271, "mean": -0.851}}, "HSE06": {"equal_mean_free_paths": {"field along a": -1.11, "field along c": -0.596, "mean": -0.938}, "equal_relaxation_times": {"field along a": -1.14, "field along c": -0.153, "mean": -0.813}}, "r²SCAN with spin–orbit coupling": {"equal_mean_free_paths": {"field along a": -1.44, "field along c": -0.754, "mean": -1.21}, "equal_relaxation_times": {"field along a": -1.23, "field along c": -0.338, "mean": -0.935}}}, "its_mean_for_equal_paths": {"sign": "All 5 methods with a value have it negative, though they share that assumption.", "range_across_methods_1e-10_m3_C": 0.382, "as_percent_of_their_mean_size": 34.0}, "from_that_mean": {"r²SCAN": {"sign": "as of electrons", "Hall_density_1e22_per_cm3": 5.43, "Hall_density_per_atom": 0.558, "Hall_mobility_for_each_nm_of_path_cm2_V_s": 1.11}, "PBEsol": {"sign": "as of electrons", "Hall_density_1e22_per_cm3": 4.73, "Hall_density_per_atom": 0.486, "Hall_mobility_for_each_nm_of_path_cm2_V_s": 1.27}, "LAK": {"sign": "as of electrons", "Hall_density_1e22_per_cm3": 6.28, "Hall_density_per_atom": 0.646, "Hall_mobility_for_each_nm_of_path_cm2_V_s": 0.956}, "HSE06": {"sign": "as of electrons", "Hall_density_1e22_per_cm3": 6.65, "Hall_density_per_atom": 0.684, "Hall_mobility_for_each_nm_of_path_cm2_V_s": 0.891}, "r²SCAN with spin–orbit coupling": {"sign": "as of electrons", "Hall_density_1e22_per_cm3": 5.16, "Hall_density_per_atom": 0.531, "Hall_mobility_for_each_nm_of_path_cm2_V_s": 1.15}}, "by_band_in_r²SCAN_for_equal_paths": {"about": "The bands near the Fermi level, upwards in energy, but for those with next to no part. Two that a screw axis sticks together on a face of the zone count as one.", "bands": [{"percent_of_the_conductivity": 15.2, "part_of_the_mean_Hall_coefficient_1e-10_m3_C": 0.269}, {"percent_of_the_conductivity": 21.5, "part_of_the_mean_Hall_coefficient_1e-10_m3_C": 0.244}, {"percent_of_the_conductivity": 39.8, "part_of_the_mean_Hall_coefficient_1e-10_m3_C": -0.026}, {"percent_of_the_conductivity": 23.4, "part_of_the_mean_Hall_coefficient_1e-10_m3_C": -1.64}]}, "magnetoresistance": {"about": "The rise of the resistivity in a field, in % and to no finer than 0.001, for equal paths. It depends only on the field times the path. A mean is over fields and currents along x, y and z. These values have no lab check.", "transverse_mean": {"r²SCAN": {"100 T nm": 1.2, "1000 T nm": 38.0}, "PBEsol": {"100 T nm": 1.3, "1000 T nm": 40.0}, "LAK": {"100 T nm": 1.2, "1000 T nm": 37.0}, "HSE06": {"100 T nm": 1.1, "1000 T nm": 36.0}, "r²SCAN with spin–orbit coupling": {"100 T nm": 1.1, "1000 T nm": 38.0}}, "longitudinal_mean": {"r²SCAN": {"100 T nm": 0.64, "1000 T nm": 17.0}, "PBEsol": {"100 T nm": 0.68, "1000 T nm": 17.0}, "LAK": {"100 T nm": 0.6, "1000 T nm": 17.0}, "HSE06": {"100 T nm": 0.58, "1000 T nm": 17.0}, "r²SCAN with spin–orbit coupling": {"100 T nm": 0.59, "1000 T nm": 17.0}}, "in_r²SCAN_at_100_T_nm": {"field along x": {"current along x": 0.53, "current along y": 0.62, "current along z": 2.0}, "field along y": {"current along x": 0.62, "current along y": 0.53, "current along z": 2.0}, "field along z": {"current along x": 0.97, "current along y": 0.97, "current along z": 0.87}}}, "Fermi_surface": {"r²SCAN": {"rho_lambda_1e-16_ohm_m2": {"along a": 9.22, "along c": 13.9, "mean": 10.4}, "mean_speed_1e5_m_s": 6.56, "ballistic_conductance_1e15_S_m2": {"(001)": 0.586, "(100)": 0.782, "(110)": 0.762, "(101)": 0.778, "(111)": 0.759}}, "PBEsol": {"rho_lambda_1e-16_ohm_m2": {"along a": 9.24, "along c": 13.7, "mean": 10.4}, "mean_speed_1e5_m_s": 6.24, "ballistic_conductance_1e15_S_m2": {"(001)": 0.592, "(100)": 0.782, "(110)": 0.761, "(101)": 0.778, "(111)": 0.759}}, "LAK": {"rho_lambda_1e-16_ohm_m2": {"along a": 9.18, "along c": 14.1, "mean": 10.4}, "mean_speed_1e5_m_s": 6.64, "ballistic_conductance_1e15_S_m2": {"(001)": 0.581, "(100)": 0.783, "(110)": 0.764, "(101)": 0.78, "(111)": 0.762}}, "HSE06": {"rho_lambda_1e-16_ohm_m2": {"along a": 9.32, "along c": 14.2, "mean": 10.5}, "mean_speed_1e5_m_s": 7.46, "ballistic_conductance_1e15_S_m2": {"(001)": 0.575, "(100)": 0.77, "(110)": 0.755, "(101)": 0.768, "(111)": 0.752}}, "r²SCAN with spin–orbit coupling": {"rho_lambda_1e-16_ohm_m2": {"along a": 9.29, "along c": 14.1, "mean": 10.5}, "mean_speed_1e5_m_s": 6.51, "ballistic_conductance_1e15_S_m2": {"(001)": 0.58, "(100)": 0.776, "(110)": 0.754, "(101)": 0.773, "(111)": 0.752}}}, "at_0_K": {"Hall_coefficient_1e-10_m3_C": {"r²SCAN": {"equal_mean_free_paths": {"field along a": -1.37, "field along c": -0.751, "mean": -1.16}, "equal_relaxation_times": {"field along a": -1.2, "field along c": -0.311, "mean": -0.901}}}, "largest_change_of_a_component_with_finer_meshes_and_sheets_in_r²SCAN": {"equal_mean_free_paths": {"1e-10_m3_C": 0.003, "percent_of_the_largest_component": 0.2}, "equal_relaxation_times": {"1e-10_m3_C": 0.001, "percent_of_the_largest_component": 0.1}}}, "copper_calculated_likewise": {"Hall_coefficient_at_295_K_1e-10_m3_C": {"with_the_phonons'_scattering": {"r²SCAN": -0.399, "PBEsol": -0.389, "RPBE": -0.477}, "equal_mean_free_paths": {"r²SCAN": -0.357, "PBEsol": -0.358, "LAK": -0.35, "HSE06": -0.375}, "equal_relaxation_times": {"r²SCAN": -0.452, "PBEsol": -0.453, "LAK": -0.444, "HSE06": -0.472}}, "transverse_magnetoresistance_at_100_T_nm_percent": {"r²SCAN": 0.027, "PBEsol": 0.027, "LAK": 0.027, "HSE06": 0.028}}, "structure_in_r²SCAN": {"conventional_cell": {"lengths_A": [3.1157, 3.1157, 16.9592], "angles_deg": [90.0, 90.0, 90.0]}, "primitive_vectors_A": [[-1.5578, 1.5578, 8.4796], [1.5578, -1.5578, 8.4796], [1.5578, 1.5578, -8.4796]], "fractional_sites": [["Mo", 0.1969, 0.1969, 0.0], ["Mo", 0.9469, 0.4469, 0.5], ["Mo", 0.5531, 0.0531, 0.5], ["Mo", 0.8031, 0.8031, 0.0], ["B", 0.3447, 0.3447, 0.0], ["B", 0.0947, 0.5947, 0.5], ["B", 0.4053, 0.9053, 0.5], ["B", 0.6553, 0.6553, 0.0]]}, "notes_on_the_results": {"doubts": ["In HSE06 the program warned of a possible lower state, with a gap or unpaired spins, though true metals can get that warning too. None was searched for."]}, "run_times": ["r²SCAN relaxation of the crystal, with a search for lower electronic states, in our DFT code (8 atoms): 700 s on 32 vCPUs (AMD EPYC 9755).", "r²SCAN Fermi sheets at 295 K, with their orbits in a magnetic field, in our DFT code (8 atoms): 765 s on 16 vCPUs (AMD EPYC 9755).", "r²SCAN Fermi sheets at 0 K, with their orbits in a magnetic field, in our DFT code, 2 runs (8 atoms): 80 to 125 s each on 16 vCPUs (AMD EPYC).", "PBEsol Fermi sheets at 295 K, with their orbits in a magnetic field, in our DFT code (8 atoms): 294 s on 16 vCPUs (Intel Xeon).", "LAK Fermi sheets at 295 K, with their orbits in a magnetic field, in our DFT code (8 atoms): 259 s on 16 vCPUs (Intel Xeon).", "HSE06 Fermi sheets at 295 K, with their orbits in a magnetic field, in our DFT code (8 atoms): 239 s on 16 vCPUs (AMD EPYC).", "r²SCAN with spin–orbit coupling Fermi sheets at 295 K, with their orbits in a magnetic field, in our DFT code (8 atoms): 113 s on 16 vCPUs (AMD EPYC 9R45).", "r²SCAN phonons and their Hall coefficient, in our DFT code (8 atoms): 11,576 s on 32 vCPUs (AMD EPYC 9755)."]}